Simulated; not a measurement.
{"series": "On BaF₂(111), one Ba atom takes one CH₃ after another", "what_changes": "their number", "about": "These values are gathered from the members' own records, and the series may have further members that aren't given here. A pair of members is compared in the methods that have both. The methods disagree on it if two put it in opposite orders, each by more than any stated margin, and it's otherwise too close to tell if one is within that margin. Signs are counted likewise. A percentage is null where the mean size is within the margin. Agreement between methods doesn't show that they're right.", "quantities": [{"quantity": "the energy to take up the last ligand from its acid, in eV", "methods_and_checks": ["A model of a step in thermal atomic layer etching. Materials and reagents are varied systematically, so this pair needn't be a known or workable etch. Each value is the energy of its equation's right side less the left, so a large positive one is a very unfavourable step. What isn't in square brackets is a gas. Each gas is the one written molecule, though some would condense or form dimers, as those of Al and Ga do strongly. Plane-wave PAW DFT, with no zero-point terms. Learned potentials proposed the structures, r²SCAN+rVV10 converged them, and any other method is a single point on those. RPBE has no dispersion term, so can put a state that dispersion binds, as it does a large adsorbed molecule, far too high. This sort missed our check against the temperatures at which chlorosilanes and TiCl₄ begin to etch fluoride powders, which tests only an order. Over 17 cases, the energy of an atom's whole removal from one flat face in r²SCAN+rVV10 put 28 of 38 like pairs (74%) in the measured order, where the mark was 75% and chance gives 50%. Those cases rest on seven slabs, and no other ligand or sort of surface was tested. With two or more ligands on the atom, one search alone can miss a far lower form. "], "members": [{"member": "1", "note": "[surface] + CH₄ → [Ba with 1 CH₃] + HF.", "r²SCAN+rVV10": 3.18, "HSE06-D3(BJ)": 3.03, "rev-vdW-DF2": 3.13, "RPBE": 3.21, "ωB97M-V": 3.1}, {"member": "2", "note": "[Ba with 1 CH₃] + CH₄ → [Ba with 2 CH₃] + HF. With 2 CH₃, a form with a ligand on a neighbouring atom may lie lower.", "r²SCAN+rVV10": 3.19, "HSE06-D3(BJ)": 3.04, "rev-vdW-DF2": 3.13, "RPBE": 3.23, "ωB97M-V": 3.11}], "agreement": {"margin": 0.03, "all methods but RPBE": {"on_each_member's_sign": {"agree": 2, "disagree": 0}, "on_each_pair's_order": {"agree": 0, "disagree": 0, "too_close_to_tell": 1}}, "all methods": {"on_each_member's_sign": {"agree": 2, "disagree": 0}, "on_each_pair's_order": {"agree": 0, "disagree": 0, "too_close_to_tell": 1}}, "HSE06-D3(BJ) against r²SCAN+rVV10": {"on_each_member's_sign": {"agree": 2, "disagree": 0}, "on_each_pair's_order": {"agree": 0, "disagree": 0, "too_close_to_tell": 1}, "mean_difference": -0.15, "mean_absolute_difference_as_percent_of_the_mean_size": 4.7, "mean_absolute_difference_in_changes_between_members_as_percent_of_their_mean_size": null}, "rev-vdW-DF2 against r²SCAN+rVV10": {"on_each_member's_sign": {"agree": 2, "disagree": 0}, "on_each_pair's_order": {"agree": 0, "disagree": 0, "too_close_to_tell": 1}, "mean_difference": -0.055, "mean_absolute_difference_as_percent_of_the_mean_size": 1.7, "mean_absolute_difference_in_changes_between_members_as_percent_of_their_mean_size": null}, "ωB97M-V against r²SCAN+rVV10": {"on_each_member's_sign": {"agree": 2, "disagree": 0}, "on_each_pair's_order": {"agree": 0, "disagree": 0, "too_close_to_tell": 1}, "mean_difference": -0.08, "mean_absolute_difference_as_percent_of_the_mean_size": 2.5, "mean_absolute_difference_in_changes_between_members_as_percent_of_their_mean_size": null}, "RPBE against r²SCAN+rVV10": {"on_each_member's_sign": {"agree": 2, "disagree": 0}, "on_each_pair's_order": {"agree": 0, "disagree": 0, "too_close_to_tell": 1}, "mean_difference": 0.035, "mean_absolute_difference_as_percent_of_the_mean_size": 1.1, "mean_absolute_difference_in_changes_between_members_as_percent_of_their_mean_size": null}}}, {"quantity": "the energy for the atom to leave with its ligands, in eV", "methods_and_checks": ["A model of a step in thermal atomic layer etching. Materials and reagents are varied systematically, so this pair needn't be a known or workable etch. Each value is the energy of its equation's right side less the left, so a large positive one is a very unfavourable step. What isn't in square brackets is a gas. Each gas is the one written molecule, though some would condense or form dimers, as those of Al and Ga do strongly. Plane-wave PAW DFT, with no zero-point terms. Learned potentials proposed the structures, r²SCAN+rVV10 converged them, and any other method is a single point on those. RPBE has no dispersion term, so can put a state that dispersion binds, as it does a large adsorbed molecule, far too high. This sort missed our check against the temperatures at which chlorosilanes and TiCl₄ begin to etch fluoride powders, which tests only an order. Over 17 cases, the energy of an atom's whole removal from one flat face in r²SCAN+rVV10 put 28 of 38 like pairs (74%) in the measured order, where the mark was 75% and chance gives 50%. Those cases rest on seven slabs, and no other ligand or sort of surface was tested. With two or more ligands on the atom, one search alone can miss a far lower form. "], "members": [{"member": "1", "note": "[Ba with 1 CH₃] → [vacancy] + BaF(CH₃).", "r²SCAN+rVV10": 5.72, "HSE06-D3(BJ)": 5.63, "rev-vdW-DF2": 5.21, "RPBE": 3.88, "ωB97M-V": 5.96}, {"member": "2", "note": "[Ba with 2 CH₃] → [vacancy] + Ba(CH₃)₂. With 2 CH₃, a form with a ligand on a neighbouring atom may lie lower.", "r²SCAN+rVV10": 5.44, "HSE06-D3(BJ)": 5.38, "rev-vdW-DF2": 4.93, "RPBE": 3.47, "ωB97M-V": 5.73}], "agreement": {"margin": 0.03, "all methods but RPBE": {"on_each_member's_sign": {"agree": 2, "disagree": 0}, "on_each_pair's_order": {"agree": 1, "disagree": 0}}, "all methods": {"on_each_member's_sign": {"agree": 2, "disagree": 0}, "on_each_pair's_order": {"agree": 1, "disagree": 0}}, "HSE06-D3(BJ) against r²SCAN+rVV10": {"on_each_member's_sign": {"agree": 2, "disagree": 0}, "on_each_pair's_order": {"agree": 1, "disagree": 0}, "mean_difference": -0.075, "mean_absolute_difference_as_percent_of_the_mean_size": 1.3, "mean_absolute_difference_in_changes_between_members_as_percent_of_their_mean_size": 10.7}, "rev-vdW-DF2 against r²SCAN+rVV10": {"on_each_member's_sign": {"agree": 2, "disagree": 0}, "on_each_pair's_order": {"agree": 1, "disagree": 0}, "mean_difference": -0.51, "mean_absolute_difference_as_percent_of_the_mean_size": 9.1, "mean_absolute_difference_in_changes_between_members_as_percent_of_their_mean_size": 0.0}, "ωB97M-V against r²SCAN+rVV10": {"on_each_member's_sign": {"agree": 2, "disagree": 0}, "on_each_pair's_order": {"agree": 1, "disagree": 0}, "mean_difference": 0.265, "mean_absolute_difference_as_percent_of_the_mean_size": 4.7, "mean_absolute_difference_in_changes_between_members_as_percent_of_their_mean_size": 17.9}, "RPBE against r²SCAN+rVV10": {"on_each_member's_sign": {"agree": 2, "disagree": 0}, "on_each_pair's_order": {"agree": 1, "disagree": 0}, "mean_difference": -1.91, "mean_absolute_difference_as_percent_of_the_mean_size": 34.1, "mean_absolute_difference_in_changes_between_members_as_percent_of_their_mean_size": 46.4}}}, {"quantity": "the energy of the whole removal from this site, in eV", "methods_and_checks": ["A model of a step in thermal atomic layer etching. Materials and reagents are varied systematically, so this pair needn't be a known or workable etch. Each value is the energy of its equation's right side less the left, so a large positive one is a very unfavourable step. What isn't in square brackets is a gas. Each gas is the one written molecule, though some would condense or form dimers, as those of Al and Ga do strongly. Plane-wave PAW DFT, with no zero-point terms. Learned potentials proposed the structures, r²SCAN+rVV10 converged them, and any other method is a single point on those. RPBE has no dispersion term, so can put a state that dispersion binds, as it does a large adsorbed molecule, far too high. This sort missed our check against the temperatures at which chlorosilanes and TiCl₄ begin to etch fluoride powders, which tests only an order. Over 17 cases, the energy of an atom's whole removal from one flat face in r²SCAN+rVV10 put 28 of 38 like pairs (74%) in the measured order, where the mark was 75% and chance gives 50%. Those cases rest on seven slabs, and no other ligand or sort of surface was tested. With two or more ligands on the atom, one search alone can miss a far lower form. "], "members": [{"member": "1", "note": "[surface] + CH₄ → [vacancy] + BaF(CH₃) + HF.", "r²SCAN+rVV10": 8.9, "HSE06-D3(BJ)": 8.66, "rev-vdW-DF2": 8.34, "RPBE": 7.09, "ωB97M-V": 9.06}, {"member": "2", "note": "[surface] + 2 CH₄ → [vacancy] + Ba(CH₃)₂ + 2 HF.", "r²SCAN+rVV10": 11.81, "HSE06-D3(BJ)": 11.45, "rev-vdW-DF2": 11.19, "RPBE": 9.91, "ωB97M-V": 11.95}], "agreement": {"margin": 0.03, "all methods but RPBE": {"on_each_member's_sign": {"agree": 2, "disagree": 0}, "on_each_pair's_order": {"agree": 1, "disagree": 0}}, "all methods": {"on_each_member's_sign": {"agree": 2, "disagree": 0}, "on_each_pair's_order": {"agree": 1, "disagree": 0}}, "HSE06-D3(BJ) against r²SCAN+rVV10": {"on_each_member's_sign": {"agree": 2, "disagree": 0}, "on_each_pair's_order": {"agree": 1, "disagree": 0}, "mean_difference": -0.3, "mean_absolute_difference_as_percent_of_the_mean_size": 2.9, "mean_absolute_difference_in_changes_between_members_as_percent_of_their_mean_size": 4.1}, "rev-vdW-DF2 against r²SCAN+rVV10": {"on_each_member's_sign": {"agree": 2, "disagree": 0}, "on_each_pair's_order": {"agree": 1, "disagree": 0}, "mean_difference": -0.59, "mean_absolute_difference_as_percent_of_the_mean_size": 5.7, "mean_absolute_difference_in_changes_between_members_as_percent_of_their_mean_size": 2.1}, "ωB97M-V against r²SCAN+rVV10": {"on_each_member's_sign": {"agree": 2, "disagree": 0}, "on_each_pair's_order": {"agree": 1, "disagree": 0}, "mean_difference": 0.15, "mean_absolute_difference_as_percent_of_the_mean_size": 1.4, "mean_absolute_difference_in_changes_between_members_as_percent_of_their_mean_size": 0.7}, "RPBE against r²SCAN+rVV10": {"on_each_member's_sign": {"agree": 2, "disagree": 0}, "on_each_pair's_order": {"agree": 1, "disagree": 0}, "mean_difference": -1.86, "mean_absolute_difference_as_percent_of_the_mean_size": 17.9, "mean_absolute_difference_in_changes_between_members_as_percent_of_their_mean_size": 3.1}}}, {"quantity": "the energy of the whole removal from the bulk crystal, in eV", "methods_and_checks": ["A model of a step in thermal atomic layer etching. Materials and reagents are varied systematically, so this pair needn't be a known or workable etch. Each value is the energy of its equation's right side less the left, so a large positive one is a very unfavourable step. What isn't in square brackets is a gas. Each gas is the one written molecule, though some would condense or form dimers, as those of Al and Ga do strongly. Plane-wave PAW DFT, with no zero-point terms. Learned potentials proposed the structures, r²SCAN+rVV10 converged them, and any other method is a single point on those. RPBE has no dispersion term, so can put a state that dispersion binds, as it does a large adsorbed molecule, far too high. This sort missed our check against the temperatures at which chlorosilanes and TiCl₄ begin to etch fluoride powders, which tests only an order. Over 17 cases, the energy of an atom's whole removal from one flat face in r²SCAN+rVV10 put 28 of 38 like pairs (74%) in the measured order, where the mark was 75% and chance gives 50%. Those cases rest on seven slabs, and no other ligand or sort of surface was tested. With two or more ligands on the atom, one search alone can miss a far lower form. "], "members": [{"member": "1", "note": "[Ba's share of the crystal] + CH₄ → BaF(CH₃) + HF.", "r²SCAN+rVV10": 6.96, "HSE06-D3(BJ)": 6.81, "rev-vdW-DF2": 6.53, "RPBE": 5.58, "ωB97M-V": 7.01}, {"member": "2", "note": "[Ba's share of the crystal] + 2 CH₄ → Ba(CH₃)₂ + 2 HF.", "r²SCAN+rVV10": 9.86, "HSE06-D3(BJ)": 9.6, "rev-vdW-DF2": 9.38, "RPBE": 8.4, "ωB97M-V": 9.9}], "agreement": {"margin": 0.03, "all methods but RPBE": {"on_each_member's_sign": {"agree": 2, "disagree": 0}, "on_each_pair's_order": {"agree": 1, "disagree": 0}}, "all methods": {"on_each_member's_sign": {"agree": 2, "disagree": 0}, "on_each_pair's_order": {"agree": 1, "disagree": 0}}, "HSE06-D3(BJ) against r²SCAN+rVV10": {"on_each_member's_sign": {"agree": 2, "disagree": 0}, "on_each_pair's_order": {"agree": 1, "disagree": 0}, "mean_difference": -0.205, "mean_absolute_difference_as_percent_of_the_mean_size": 2.4, "mean_absolute_difference_in_changes_between_members_as_percent_of_their_mean_size": 3.8}, "rev-vdW-DF2 against r²SCAN+rVV10": {"on_each_member's_sign": {"agree": 2, "disagree": 0}, "on_each_pair's_order": {"agree": 1, "disagree": 0}, "mean_difference": -0.455, "mean_absolute_difference_as_percent_of_the_mean_size": 5.4, "mean_absolute_difference_in_changes_between_members_as_percent_of_their_mean_size": 1.7}, "ωB97M-V against r²SCAN+rVV10": {"on_each_member's_sign": {"agree": 2, "disagree": 0}, "on_each_pair's_order": {"agree": 1, "disagree": 0}, "mean_difference": 0.045, "mean_absolute_difference_as_percent_of_the_mean_size": 0.5, "mean_absolute_difference_in_changes_between_members_as_percent_of_their_mean_size": 0.3}, "RPBE against r²SCAN+rVV10": {"on_each_member's_sign": {"agree": 2, "disagree": 0}, "on_each_pair's_order": {"agree": 1, "disagree": 0}, "mean_difference": -1.42, "mean_absolute_difference_as_percent_of_the_mean_size": 16.9, "mean_absolute_difference_in_changes_between_members_as_percent_of_their_mean_size": 2.8}}}, {"quantity": "the energy to take up the last ligand from another reagent, in eV", "methods_and_checks": ["A model of a step in thermal atomic layer etching. Materials and reagents are varied systematically, so this pair needn't be a known or workable etch. Each value is the energy of its equation's right side less the left, so a large positive one is a very unfavourable step. What isn't in square brackets is a gas. Each gas is the one written molecule, though some would condense or form dimers, as those of Al and Ga do strongly. Plane-wave PAW DFT, with no zero-point terms. Learned potentials proposed the structures, r²SCAN+rVV10 converged them, and any other method is a single point on those. RPBE has no dispersion term, so can put a state that dispersion binds, as it does a large adsorbed molecule, far too high. This sort missed our check against the temperatures at which chlorosilanes and TiCl₄ begin to etch fluoride powders, which tests only an order. Over 17 cases, the energy of an atom's whole removal from one flat face in r²SCAN+rVV10 put 28 of 38 like pairs (74%) in the measured order, where the mark was 75% and chance gives 50%. Those cases rest on seven slabs, and no other ligand or sort of surface was tested. With two or more ligands on the atom, one search alone can miss a far lower form. "], "members": [{"member": "1", "note": "[surface] + Al(CH₃)₃ → [Ba with 1 CH₃] + AlF(CH₃)₂.", "r²SCAN+rVV10": 1.01, "HSE06-D3(BJ)": 0.99, "rev-vdW-DF2": 1.02, "RPBE": 1.15, "ωB97M-V": 0.99}, {"member": "2", "note": "[Ba with 1 CH₃] + Al(CH₃)₃ → [Ba with 2 CH₃] + AlF(CH₃)₂. With 2 CH₃, a form with a ligand on a neighbouring atom may lie lower.", "r²SCAN+rVV10": 1.02, "HSE06-D3(BJ)": 1.0, "rev-vdW-DF2": 1.03, "RPBE": 1.17, "ωB97M-V": 0.99}], "agreement": {"margin": 0.03, "all methods but RPBE": {"on_each_member's_sign": {"agree": 2, "disagree": 0}, "on_each_pair's_order": {"agree": 0, "disagree": 0, "too_close_to_tell": 1}}, "all methods": {"on_each_member's_sign": {"agree": 2, "disagree": 0}, "on_each_pair's_order": {"agree": 0, "disagree": 0, "too_close_to_tell": 1}}, "HSE06-D3(BJ) against r²SCAN+rVV10": {"on_each_member's_sign": {"agree": 2, "disagree": 0}, "on_each_pair's_order": {"agree": 0, "disagree": 0, "too_close_to_tell": 1}, "mean_difference": -0.02, "mean_absolute_difference_as_percent_of_the_mean_size": 2.0, "mean_absolute_difference_in_changes_between_members_as_percent_of_their_mean_size": null}, "rev-vdW-DF2 against r²SCAN+rVV10": {"on_each_member's_sign": {"agree": 2, "disagree": 0}, "on_each_pair's_order": {"agree": 0, "disagree": 0, "too_close_to_tell": 1}, "mean_difference": 0.01, "mean_absolute_difference_as_percent_of_the_mean_size": 1.0, "mean_absolute_difference_in_changes_between_members_as_percent_of_their_mean_size": null}, "ωB97M-V against r²SCAN+rVV10": {"on_each_member's_sign": {"agree": 2, "disagree": 0}, "on_each_pair's_order": {"agree": 0, "disagree": 0, "too_close_to_tell": 1}, "mean_difference": -0.025, "mean_absolute_difference_as_percent_of_the_mean_size": 2.5, "mean_absolute_difference_in_changes_between_members_as_percent_of_their_mean_size": null}, "RPBE against r²SCAN+rVV10": {"on_each_member's_sign": {"agree": 2, "disagree": 0}, "on_each_pair's_order": {"agree": 0, "disagree": 0, "too_close_to_tell": 1}, "mean_difference": 0.145, "mean_absolute_difference_as_percent_of_the_mean_size": 14.3, "mean_absolute_difference_in_changes_between_members_as_percent_of_their_mean_size": null}}}, {"quantity": "the energy of the whole removal from this site by that reagent, in eV", "methods_and_checks": ["A model of a step in thermal atomic layer etching. Materials and reagents are varied systematically, so this pair needn't be a known or workable etch. Each value is the energy of its equation's right side less the left, so a large positive one is a very unfavourable step. What isn't in square brackets is a gas. Each gas is the one written molecule, though some would condense or form dimers, as those of Al and Ga do strongly. Plane-wave PAW DFT, with no zero-point terms. Learned potentials proposed the structures, r²SCAN+rVV10 converged them, and any other method is a single point on those. RPBE has no dispersion term, so can put a state that dispersion binds, as it does a large adsorbed molecule, far too high. This sort missed our check against the temperatures at which chlorosilanes and TiCl₄ begin to etch fluoride powders, which tests only an order. Over 17 cases, the energy of an atom's whole removal from one flat face in r²SCAN+rVV10 put 28 of 38 like pairs (74%) in the measured order, where the mark was 75% and chance gives 50%. Those cases rest on seven slabs, and no other ligand or sort of surface was tested. With two or more ligands on the atom, one search alone can miss a far lower form. "], "members": [{"member": "1", "note": "[surface] + Al(CH₃)₃ → [vacancy] + BaF(CH₃) + AlF(CH₃)₂.", "r²SCAN+rVV10": 6.73, "HSE06-D3(BJ)": 6.62, "rev-vdW-DF2": 6.24, "RPBE": 5.03, "ωB97M-V": 6.94}, {"member": "2", "note": "[surface] + 2 Al(CH₃)₃ → [vacancy] + Ba(CH₃)₂ + 2 AlF(CH₃)₂.", "r²SCAN+rVV10": 7.47, "HSE06-D3(BJ)": 7.37, "rev-vdW-DF2": 6.98, "RPBE": 5.79, "ωB97M-V": 7.71}], "agreement": {"margin": 0.03, "all methods but RPBE": {"on_each_member's_sign": {"agree": 2, "disagree": 0}, "on_each_pair's_order": {"agree": 1, "disagree": 0}}, "all methods": {"on_each_member's_sign": {"agree": 2, "disagree": 0}, "on_each_pair's_order": {"agree": 1, "disagree": 0}}, "HSE06-D3(BJ) against r²SCAN+rVV10": {"on_each_member's_sign": {"agree": 2, "disagree": 0}, "on_each_pair's_order": {"agree": 1, "disagree": 0}, "mean_difference": -0.105, "mean_absolute_difference_as_percent_of_the_mean_size": 1.5, "mean_absolute_difference_in_changes_between_members_as_percent_of_their_mean_size": 1.4}, "rev-vdW-DF2 against r²SCAN+rVV10": {"on_each_member's_sign": {"agree": 2, "disagree": 0}, "on_each_pair's_order": {"agree": 1, "disagree": 0}, "mean_difference": -0.49, "mean_absolute_difference_as_percent_of_the_mean_size": 6.9, "mean_absolute_difference_in_changes_between_members_as_percent_of_their_mean_size": 0.0}, "ωB97M-V against r²SCAN+rVV10": {"on_each_member's_sign": {"agree": 2, "disagree": 0}, "on_each_pair's_order": {"agree": 1, "disagree": 0}, "mean_difference": 0.225, "mean_absolute_difference_as_percent_of_the_mean_size": 3.2, "mean_absolute_difference_in_changes_between_members_as_percent_of_their_mean_size": 4.1}, "RPBE against r²SCAN+rVV10": {"on_each_member's_sign": {"agree": 2, "disagree": 0}, "on_each_pair's_order": {"agree": 1, "disagree": 0}, "mean_difference": -1.69, "mean_absolute_difference_as_percent_of_the_mean_size": 23.8, "mean_absolute_difference_in_changes_between_members_as_percent_of_their_mean_size": 2.7}}}]}